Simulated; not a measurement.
{"formula": "K2AgSbS4", "space_group": "Pnn2", "property": "point defect", "of": {"defect": "F on S's site", "site": ["S", "4c", 0.0449, 0.7974, 0.3196]}, "method": {"name": "HSE06 supercell at one k-point, with the atoms held where r²SCAN+rVV10 left them after a search in PBEsol, and corrected for its size", "program": "VASP 6.6.1, with our DFT code for the band gap and the permittivities, and pydefect 0.10.1 for the correction"}, "notes": ["Charges from +1 to −1 were calculated, in a supercell of 64 atoms whose images lie 12.9 Å apart. There, at one mean-value k-point, away from Γ, VASP relaxed 15 defect structures with PBEsol, and then, with r²SCAN+rVV10, the best at each charge that the defect held. A relaxation stops, often at its first step in the second functional, once it is predicted to gain under 4 meV more in the first or 8 meV in the second, and that gain is counted. One that runs out of steps may have up to 50 meV left. The size correction (after Kumagai and Oba) uses a static permittivity of 8.4 to 8.9 by axis. Of three sites it is on the one that is lowest at a charge of +1, by 0.02 and 0.08 eV in PBEsol. Its other charges were started only there, and on another site its levels may differ. Of the four sites that S has, only three were calculated.", "VASP then ran HSE06 on four of the defect's structures and on the perfect cell, with the atoms held. Those are the states that were stable in r²SCAN or might become so, and the hybrid hasn't tested any other charge. The valence-band top is the perfect cell's highest level, moved by r²SCAN's step from its k-point to the true top, and the gap of 2.2 eV is HSE06's by our DFT code. These values leave out spin–orbit coupling, which hardly changes the ground state's gap.", "Only the nearest neighbours are listed, so longer bonds may be left out.", "The remaining notes are on the crystal's structure and ground state.", "r²SCAN+rVV10 puts Cu's and Ag's filled d levels too high, so such a compound's gap is typically 0.6 to 1.1 eV too narrow, and can close."], "structure": {"cell": {"a": 10.212, "b": 10.494, "c": 7.852}, "sites": [["K", "2a", 0, 0, 0], ["K", "2b", 0, 0.5, 0.3376], ["K", "4c", 0.2548, 0.2291, 0.4994], ["Ag", "2a", 0, 0, 0.5125], ["Ag", "2b", 0, 0.5, 0.7968], ["Sb", "4c", 0.2281, 0.7742, 0.5001], ["S", "4c", 0.0449, 0.7974, 0.3196], ["S", "4c", 0.075, 0.2783, 0.8438], ["S", "4c", 0.2145, 0.9486, 0.6881], ["S", "4c", 0.2182, 0.577, 0.64]], "relaxed_in": "r²SCAN+rVV10", "starting_structure": "a measured one from the Crystallography Open Database"}, "values": {"host_band_gap_eV": 2.2, "stable_charges": [1, -1], "transition_levels": [{"charges": "+1/-1", "above_valence_band_eV": 0.93, "below_conduction_band_eV": 1.28}]}, "ground_state": {"method": "r²SCAN+rVV10", "program": "our DFT code", "energy_above_hull_meV_per_atom": 2, "magnetic_order": "none"}, "notes_on_the_results": {"notes": ["As the Fermi level rises through the gap, the defect's charge goes from +1 to −1. (+1/−1) lies 0.93 eV above the valence-band top and 1.28 eV below the conduction-band bottom. It takes more than one electron at once (negative U), and there the charge 0 lies 0.18 eV higher.", "Counting from the valence-band top, the study from r²SCAN+rVV10's energies, in the same gap, has (+1/−1) at 0.76 eV.", "At a charge of +1, it has 1 Sb at 1.98 Å and 2 K at 2.89 to 3.00 Å, where S had 1 Sb at 2.36 Å, 1 Ag at 2.65 Å and 3 K at 3.16 to 3.32 Å (of which 1 K is now 3.71 Å away and 1 Ag is now 3.85 Å away), and lies 0.7 Å off the site, and one Ag atom has moved 1.1 Å away from the defect's site. At a charge of −1, it has 1 Sb at 2.22 Å and 3 K at 2.65 to 3.08 Å, where S had 1 Sb at 2.36 Å, 1 Ag at 2.65 Å and 3 K at 3.16 to 3.32 Å (of which 1 K is now 3.88 Å away, 1 Ag is now 4.80 Å away and 1 Sb is now 3.57 Å away), and lies 1.7 Å off the site, and one Ag atom has moved 1.1 Å away from the defect's site."], "on_the_method": {"known_error": "Twenty donors' levels were 0.13 eV from measured ones on average, but the eight deeper than 0.1 eV were 0.3 off and the worst 1.2."}}, "run_times": {"this_property": ["Our DFT code, r²SCAN single point (32 atoms, 3×3×3 k-mesh): 34 s on 4 vCPUs (AMD EPYC).", "Our DFT code, r²SCAN single point (32 atoms, 54 k-points): 22 s on 16 vCPUs (AMD EPYC).", "Our DFT code, r²SCAN single point with band energies, 3 runs (32 atoms): from 17 s (36 k-points, bands at 4 k-points) to 43 s (3×3×3 k-mesh, bands at 47 k-points) on 16 vCPUs, summing to 85 s.", "Our DFT code, HSE06 single point with band energies (32 atoms, 12 k-points, bands at 2 k-points): 3.9 min on 32 vCPUs (Intel Xeon).", "Our DFT code, r²SCAN DFPT Γ-point phonons, permittivity and Born charges with their ground state (32 atoms, 24 k-points, further k-points of its own for the field's response): 3.7 min on 16 vCPUs (AMD EPYC).", "pydefect, finite-size charge corrections, 18 runs: 2 s each on 4 vCPUs, summing to 36 s.", "Its runs, timed or not, include those on the perfect crystal, and the semilocal search for the defect's structures."]}}